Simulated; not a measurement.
{"material": "Rh(111) on NiSi(111) (MnP structure)", "family": "metal films on ceramics with which they would react", "design": {"metal": "Rh(111)", "substrate": "NiSi(111)"}, "interface": "Rh(111) on NiSi(111) (MnP structure)", "metal_structure": "fcc", "model": "A clean film on a clean face, at 0 K. It is strained to a common cell with at least six of its atoms to a layer, and never to a smaller one or a multiple of that, even where the two lattices match, so it usually meets the face at many different sites. The work of adhesion is the work to part them, or twice the metal's surface energy if that is less. The contact angle follows from it by the Young–Dupré equation.", "method": "r²SCAN+rVV10 with PAW at 450 eV, in the DFT code. The learned potential PET-MAD searched for the face's reconstruction and the film's placing, and DFT relaxed the lowest that it found, with the ceramic's lower half held and the film's outer layers rigid. There is no dipole correction. Each material's crystal and surface energy, and an insulator's band edges, were calculated once beforehand, and aren't among this design's timed runs.", "check_against_measurements": {"summary": "This method failed its check. On 45 pairs that would react, changes in the work of adhesion were 1.3 J/m² from those of liquid drops, mostly read at second hand, where 0.45 was allowed and predicting none gives 0.94. Under half of the large changes had the right sign. The drops' works were divided by 0.78, for temperature. A real drop lies on the products of its reaction, while this film lies on the unreacted crystal. The angle was not scored, and the height and any barrier are unchecked.", "properties": {}}, "known_limit": "The work to part is the strained film's, while the metal's surface energy is the unstrained one. The contact angle, the cap on the work of adhesion and any interface energy therefore mix the two, and may be biased where the strain changes the film's area by over 5%, as it does in this cell. The size of that bias wasn't calculated.", "work_of_adhesion_J_per_m2": 4.7, "work_to_part_J_per_m2": 4.7, "work_to_part_before_sides_relax_J_per_m2": 5.63, "work_to_part_by_PET_MAD_J_per_m2": 4.09, "given_back_as_sides_relax_J_per_m2": {"film": 0.41, "ceramic": 0.51}, "contact_angle_degrees": 40, "metal_surface_energy_J_per_m2": 2.67, "ceramic_surface_energy_mean_of_both_faces_J_per_m2": 2.08, "first_layer_above_highest_ceramic_atom_angstrom": 1.58, "first_layer_to_nearest_ceramic_atom": {"Rh–Ni": {"least_angstrom": 2.3, "mean_angstrom": 2.73, "film_atoms": 11, "film_atoms_near_the_least": 5, "near_means_within_angstrom": 0.35}, "Rh–Si": {"least_angstrom": 2.24, "mean_angstrom": 2.39, "film_atoms": 11, "film_atoms_near_the_least": 10, "near_means_within_angstrom": 0.35}}, "in_the_top_angstrom_of_a_cell_of_the_bare_face": "3 Ni and 4 Si", "area_angstrom2": 75.8, "film_principal_strains": [0.0649, 0.0412], "angle_as_laid_between_film_shortest_in_plane_bond_and_face_shortest_repeat_degrees": 23.9, "k_mesh": [4, 3, 1], "crystals": ["NiSi is indexed in Pnma, with a = 5.106 Å, b = 3.337 Å, c = 5.549 Å, as DFT relaxed it. It started from the Crystallography Open Database's entry 2300558, which PET-MAD relaxed first."], "structure_relaxed_by_PET_MAD": {"cell_angstrom": [[4.275, 6.212, 0.0], [-7.925, 6.212, 0.0], [0.0, 0.0, 27.829]], "elements": ["Ni", "Ni", "Si", "Si", "Ni", "Ni", "Si", "Si", "Si", "Si", "Ni", "Ni", "Si", "Si", "Ni", "Ni", "Ni", "Ni", "Si", "Si", "Ni", "Ni", "Si", "Si", "Si", "Si", "Ni", "Ni", "Si", "Si", "Ni", "Ni", "Ni", "Ni", "Si", "Si", "Ni", "Ni", "Si", "Si", "Si", "Si", "Ni", "Ni", "Si", "Si", "Ni", "Ni", "Ni", "Ni", "Si", "Si", "Ni", "Ni", "Si", "Si", "Si", "Si", "Ni", "Ni", "Si", "Si", "Ni", "Ni", "Rh", "Rh", "Rh", "Rh", "Rh", "Rh", "Rh", "Rh", "Rh", "Rh", "Rh", "Rh", "Rh", "Rh", "Rh", "Rh", "Rh", "Rh", "Rh", "Rh", "Rh", "Rh", "Rh", "Rh", "Rh", "Rh", "Rh", "Rh", "Rh", "Rh", "Rh", "Rh", "Rh", "Rh", "Rh", "Rh", "Rh", "Rh", "Rh", "Rh", "Rh", "Rh", "Rh", "Rh"], "positions_angstrom": [[-5.387, 9.646, 5.5], [-3.562, 3.434, 5.5], [0.375, 2.966, 5.784], [-1.45, 9.179, 5.784], [-1.313, 4.543, 6.157], [-3.138, 10.755, 6.157], [0.251, 6.2, 6.136], [-5.849, 6.2, 6.136], [2.616, 5.547, 6.048], [-3.484, 5.547, 6.048], [-0.099, 0.843, 6.418], [-1.924, 7.055, 6.418], [-3.733, 8.477, 6.472], [-1.908, 2.265, 6.472], [-5.943, 8.16, 7.347], [0.157, 8.16, 7.347], [1.037, 4.431, 7.529], [-5.063, 4.431, 7.529], [-3.025, 10.318, 8.31], [-1.2, 4.106, 8.31], [3.174, 5.622, 8.47], [-2.926, 5.622, 8.47], [0.301, 1.17, 8.656], [-1.525, 7.382, 8.656], [-5.173, 6.4, 8.691], [0.927, 6.4, 8.691], [-3.765, 8.162, 8.837], [-1.939, 1.95, 8.837], [-5.483, 9.692, 9.061], [-3.658, 3.48, 9.061], [0.202, 3.158, 9.784], [-1.623, 9.371, 9.784], [-0.773, 5.625, 10.054], [-6.887, 5.641, 10.074], [3.044, 5.327, 10.785], [-2.988, 5.311, 10.768], [-4.735, 6.825, 11.01], [1.32, 6.85, 11.044], [-3.362, 8.681, 11.141], [-1.496, 2.365, 11.121], [1.008, 1.437, 11.138], [-0.903, 7.631, 11.144], [-5.561, 9.395, 11.363], [-3.74, 3.134, 11.372], [0.595, 4.653, 11.585], [-5.6, 4.608, 11.584], [-3.567, 10.58, 12.403], [-1.594, 4.272, 12.318], [-2.606, 6.981, 12.434], [-0.654, 0.673, 12.386], [-4.628, 6.918, 14.034], [1.301, 6.533, 13.353], [-6.579, 8.044, 13.39], [-0.489, 7.822, 13.375], [-5.161, 9.679, 13.92], [-3.413, 3.236, 14.011], [-2.556, 8.484, 14.139], [-0.875, 2.508, 13.796], [0.529, 4.406, 13.821], [-5.711, 4.074, 13.773], [-1.753, 5.673, 14.157], [-6.97, 5.88, 14.004], [3.032, 5.616, 14.241], [-3.829, 5.124, 12.932], [-0.742, 8.881, 15.846], [-1.03, 11.719, 15.841], [-3.54, 12.985, 15.984], [1.857, 7.773, 15.408], [1.244, 13.315, 15.888], [-1.292, 14.501, 15.85], [-3.87, 15.629, 15.952], [1.535, 10.583, 15.908], [-3.373, 10.093, 15.651], [-1.728, 17.132, 16.07], [3.97, 12.297, 15.826], [0.173, 7.616, 18.022], [-0.12, 10.387, 18.057], [-2.655, 11.533, 18.037], [-5.24, 12.638, 18.018], [2.209, 12.126, 18.078], [-0.37, 13.207, 18.07], [-2.91, 14.37, 18.092], [2.431, 9.247, 18.039], [1.893, 14.936, 18.041], [-0.584, 16.015, 18.052], [-3.264, 17.237, 18.104], [1.115, 6.247, 20.142], [0.84, 9.071, 20.142], [-1.71, 10.201, 20.142], [-4.26, 11.33, 20.142], [3.115, 10.765, 20.142], [0.565, 11.895, 20.142], [-1.985, 13.024, 20.142], [-4.535, 14.154, 20.142], [2.84, 13.589, 20.142], [0.29, 14.719, 20.142], [-2.26, 15.848, 20.142], [-0.768, 8.883, 22.329], [-1.044, 11.707, 22.329], [-3.594, 12.836, 22.329], [1.782, 7.753, 22.329], [1.232, 13.401, 22.329], [-1.319, 14.53, 22.329], [-3.869, 15.66, 22.329], [1.506, 10.577, 22.329], [-3.318, 10.012, 22.329], [-1.594, 17.354, 22.329], [3.782, 12.271, 22.329]]}, "structure_relaxed_by_DFT": {"cell_angstrom": [[4.275, 6.212, 0.0], [-7.925, 6.212, 0.0], [0.0, 0.0, 27.829]], "elements": ["Ni", "Ni", "Si", "Si", "Ni", "Ni", "Si", "Si", "Si", "Si", "Ni", "Ni", "Si", "Si", "Ni", "Ni", "Ni", "Ni", "Si", "Si", "Ni", "Ni", "Si", "Si", "Si", "Si", "Ni", "Ni", "Si", "Si", "Ni", "Ni", "Ni", "Ni", "Si", "Si", "Ni", "Ni", "Si", "Si", "Si", "Si", "Ni", "Ni", "Si", "Si", "Ni", "Ni", "Ni", "Ni", "Si", "Si", "Ni", "Ni", "Si", "Si", "Si", "Si", "Ni", "Ni", "Si", "Si", "Ni", "Ni", "Rh", "Rh", "Rh", "Rh", "Rh", "Rh", "Rh", "Rh", "Rh", "Rh", "Rh", "Rh", "Rh", "Rh", "Rh", "Rh", "Rh", "Rh", "Rh", "Rh", "Rh", "Rh", "Rh", "Rh", "Rh", "Rh", "Rh", "Rh", "Rh", "Rh", "Rh", "Rh", "Rh", "Rh", "Rh", "Rh", "Rh", "Rh", "Rh", "Rh", "Rh", "Rh", "Rh", "Rh"], "positions_angstrom": [[-5.387, 9.646, 5.5], [-3.562, 3.434, 5.5], [0.375, 2.966, 5.784], [-1.45, 9.179, 5.784], [-1.313, 4.543, 6.157], [-3.138, 10.755, 6.157], [0.251, 6.2, 6.136], [-5.849, 6.2, 6.136], [2.616, 5.547, 6.048], [-3.484, 5.547, 6.048], [-0.099, 0.843, 6.418], [-1.924, 7.055, 6.418], [-3.733, 8.477, 6.472], [-1.908, 2.265, 6.472], [-5.943, 8.16, 7.347], [0.157, 8.16, 7.347], [1.037, 4.431, 7.529], [-5.063, 4.431, 7.529], [-3.025, 10.318, 8.31], [-1.2, 4.106, 8.31], [3.174, 5.622, 8.47], [-2.926, 5.622, 8.47], [0.301, 1.17, 8.656], [-1.525, 7.382, 8.656], [-5.173, 6.4, 8.691], [0.927, 6.4, 8.691], [-3.765, 8.162, 8.837], [-1.939, 1.95, 8.837], [-5.483, 9.692, 9.061], [-3.658, 3.48, 9.061], [0.202, 3.158, 9.784], [-1.623, 9.371, 9.784], [-0.762, 5.616, 10.046], [-6.886, 5.633, 10.062], [3.042, 5.305, 10.786], [-2.979, 5.31, 10.731], [-4.742, 6.819, 11.028], [1.318, 6.84, 11.073], [-3.348, 8.654, 11.16], [-1.489, 2.352, 11.125], [1.0, 1.427, 11.118], [-0.893, 7.624, 11.133], [-5.556, 9.381, 11.352], [-3.724, 3.12, 11.346], [0.603, 4.655, 11.58], [-5.632, 4.572, 11.572], [-3.57, 10.544, 12.415], [-1.594, 4.272, 12.3], [-2.573, 6.957, 12.426], [-0.659, 0.647, 12.36], [-4.634, 6.873, 13.991], [1.238, 6.455, 13.386], [-6.552, 8.018, 13.347], [-0.449, 7.866, 13.355], [-5.174, 9.67, 13.895], [-3.367, 3.288, 13.959], [-2.548, 8.516, 14.06], [-0.86, 2.465, 13.77], [0.528, 4.324, 13.8], [-5.682, 4.101, 13.783], [-1.796, 5.646, 14.148], [-6.993, 5.879, 13.992], [3.025, 5.595, 14.219], [-3.851, 5.127, 12.818], [-0.74, 8.903, 15.825], [-1.029, 11.719, 15.845], [-3.544, 12.99, 15.95], [1.848, 7.783, 15.358], [1.248, 13.324, 15.805], [-1.288, 14.481, 15.809], [-3.866, 15.624, 15.924], [1.532, 10.572, 15.906], [-3.376, 10.087, 15.63], [-1.73, 17.122, 16.031], [3.978, 12.3, 15.755], [0.16, 7.601, 17.98], [-0.119, 10.388, 18.022], [-2.656, 11.538, 18.01], [-5.23, 12.611, 17.994], [2.21, 12.129, 18.032], [-0.364, 13.214, 18.036], [-2.893, 14.368, 18.061], [2.439, 9.231, 18.011], [1.907, 14.922, 17.999], [-0.603, 16.011, 18.02], [-3.279, 17.229, 18.063], [1.11, 6.239, 20.088], [0.835, 9.063, 20.088], [-1.715, 10.192, 20.088], [-4.265, 11.322, 20.088], [3.11, 10.757, 20.088], [0.56, 11.887, 20.088], [-1.99, 13.016, 20.088], [-4.54, 14.146, 20.088], [2.835, 13.581, 20.088], [0.285, 14.71, 20.088], [-2.265, 15.84, 20.088], [-0.774, 8.875, 22.276], [-1.049, 11.698, 22.276], [-3.599, 12.828, 22.276], [1.776, 7.745, 22.276], [1.226, 13.393, 22.276], [-1.324, 14.522, 22.276], [-3.874, 15.652, 22.276], [1.501, 10.569, 22.276], [-3.324, 10.004, 22.276], [-1.599, 17.346, 22.276], [3.776, 12.263, 22.276]]}, "notes_on_the_results": {"warnings": ["Relaxed from where they part, the two sides would give 4.80 J/m². The work to part is less, since a side lies lower when it's relaxed as it was first made.", "The ceramic itself would cleave for less than the work of adhesion, at 4.16 J/m².", "In every placing that PET-MAD tried, some atom left its layer, so this interface is not abrupt.", "By PET-MAD's energies of known phases, these two would react, by 0.34 eV an atom. This is their contact before any new phase has grown."]}, "run_times": ["search of a film's placings with PET-MAD (108 atoms): 95 s on 16 vCPUs (Intel Xeon).", "r²SCAN+rVV10 relaxation of a slab, 5 runs (44 to 108 atoms): 81 to 1,209 s each on 16 vCPUs (AMD EPYC, Intel Xeon)."]}